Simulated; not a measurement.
{"formula": "Sr5ZrTi4O15", "space_group": "P4/mmm", "property": "relaxed structure and formation energy", "method": {"name": "r²SCAN", "program": "dft", "known_error": "On oxides and halides in our tests, it missed measured formation enthalpies by 0.07 eV per atom and volumes by 1% on average. Its competing phases and elements may have used any of our builds. Put on one zero, their energies agreed within 0.13 meV per atom in nine of ten, but about one magnetic run in fifty ended in another state."}, "notes": ["A learned potential took the relaxation's first steps, and DFT finished it. No distortion of lower symmetry was looked for, except any that an order of spins or orbitals brings, so the crystal may be unstable against one.", "The hull is built from a list of measured and predicted phases of these elements, in the same method. Most of those were relaxed by a learned potential and then loosely by DFT, which in a few left the potential's cell as it was.", "In our tests the cohesive energies of 22 transition metals missed by 0.4 eV per atom on average, and a compound carries its elements' errors in proportion.", "A label such as Sr1 counts that element's sites, in the structure's order.", "The relaxed crystal is itself among the listed phases, one from the Materials Project.", "The gap in r²SCAN is typically 20 to 30% too narrow, by our tests."], "caution": "Some of these results are doubtful; see the notes after them.", "values": {"formation_energy_eV_per_atom": -3.452, "energy_above_hull_meV_per_atom": 29, "cohesive_energy_eV_per_atom": 6.49, "band_gap_eV": 2.23, "density_g_per_cm3": 5.13, "volume_Å3_per_atom": 12.43, "magnetic_order": "none", "dimensions_of_bonding": 3, "is_polar": false, "nearest_neighbours_Å": {"Ti–O": 1.92, "Zr–O": 1.98, "Sr–O": 2.75}, "neighbours": {"Sr1 and Sr2": "12 O at 2.77 to 2.81 Å [SrO₁₂ cuboctahedron]", "Sr3": "12 O (4 at 2.75, 4 at 2.81 and 4 at 2.92 Å) [SrO₁₂ cuboctahedron]", "Zr": "6 O (4 at 1.98 and 2 at 2.12 Å) [ZrO₆ octahedron]", "Ti1 and Ti2": "6 O at 1.92 to 1.98 Å [TiO₆ octahedron]", "O1, O3, O5 and O6": "2 Ti at 1.93 to 1.98 Å (180° apart) and 4 Sr at 2.75 to 2.81 Å", "O2": "2 Zr at 1.98 Å (180° apart) and 4 Sr at 2.92 Å", "O4": "1 Ti at 1.92 Å, 1 Zr at 2.12 Å (Ti–O–Zr 180°) and 4 Sr at 2.81 Å"}, "shortest_distances_of_other_pairs_Å": {"Sr–Ti": 3.39, "Sr–Zr": 3.53, "Sr–Sr": 3.85, "Ti–Ti": 3.87, "Zr–Zr": 3.97}, "lowest_mixture_of_other_formulas": [{"formula": "SrTiO3", "space_group": "I4/mcm", "share_of_atoms": 0.8, "formation_energy_eV_per_atom": -3.454, "structure_is_from": "the Materials Project"}, {"formula": "SrZrO3", "space_group": "Pnma", "share_of_atoms": 0.2, "formation_energy_eV_per_atom": -3.592, "structure_is_from": "the Materials Project"}], "energy_above_that_mixture_meV_per_atom": 29}, "measured": ["Measured on SrTi0.8Zr0.2O3 (alloy, Pm-3m): band gap 3.19 eV (nanostructure, UV-visible absorption onset)."], "structure": {"cell": {"a": 3.969, "c": 19.724}, "sites": [["Sr", "1a", 0, 0, 0], ["Sr", "2g", 0, 0, 0.1958], ["Sr", "2g", 0, 0, 0.3911], ["Zr", "1d", 0.5, 0.5, 0.5], ["Ti", "2h", 0.5, 0.5, 0.0982], ["Ti", "2h", 0.5, 0.5, 0.2949], ["O", "1c", 0.5, 0.5, 0], ["O", "2e", 0, 0.5, 0.5], ["O", "2h", 0.5, 0.5, 0.1962], ["O", "2h", 0.5, 0.5, 0.3923], ["O", "4i", 0, 0.5, 0.0981], ["O", "4i", 0, 0.5, 0.2947]], "relaxed_in": "r²SCAN", "before_relaxation": {"source": "a calculated one from the Materials Project", "space_group": "P4/mmm", "cell": {"a": 4.014, "c": 19.938}, "sites": [["Sr", "1a", 0, 0, 0], ["Sr", "2g", 0, 0, 0.1968], ["Sr", "2g", 0, 0, 0.3906], ["Zr", "1d", 0.5, 0.5, 0.5], ["Ti", "2h", 0.5, 0.5, 0.0989], ["Ti", "2h", 0.5, 0.5, 0.2958], ["O", "1c", 0.5, 0.5, 0], ["O", "2e", 0, 0.5, 0.5], ["O", "2h", 0.5, 0.5, 0.1969], ["O", "2h", 0.5, 0.5, 0.3923], ["O", "4i", 0, 0.5, 0.0991], ["O", "4i", 0, 0.5, 0.2956]]}}, "notes_on_the_results": {"notes": ["Through their 12 O, Sr1 and Sr2 each share faces with 6 Sr and 8 Ti, and corners with 12 Sr. Through its 12 O, Sr3 shares faces with 6 Sr, 4 Zr and 4 Ti, and corners with 12 Sr. Through its 6 O, Zr shares faces with 8 Sr, and corners with 4 Zr (Zr–O–Zr 180°) and 2 Ti. Through its 6 O, Ti1 shares faces with 8 Sr, and corners with 6 Ti (Ti–O–Ti 180°). Through its 6 O, Ti2 shares faces with 8 Sr, and corners with 1 Zr and 5 Ti (Ti–O–Ti 180°).", "The formation energy is relative to fcc Sr (ferromagnetic in r²SCAN, unlike the real metal; the moments lower that metal by about 8 meV per Sr atom), ω-Zr (lower in r²SCAN than its usual form), ω-Ti (lower in r²SCAN than its usual form) and O₂ molecules.", "Another structure of this formula, one from the Materials Project in space group R-3m, lies 14 meV per atom below the crystal. That structure has a formation energy of −3.466 eV per atom and 12.4 Å³ per atom, and is listed with 25 atoms in its primitive cell. On its own mesh of k-points, that structure's gap is 2.4 eV in r²SCAN.", "No moments survive from a start with parallel spins.", "Whether the band gap is direct is left open, since the calculated cell is nearly 5 copies of a smaller one, whose bands it folds together."]}, "run_times": {"relaxation_and_ground_state": ["The learned potential PET-MAD, first guess at the structure, which DFT may not use (25 atoms): 13 s on 4 vCPUs (Intel Xeon).", "r²SCAN single point, 2 runs (25 atoms): 15 s (32 k-points, spin-polarised) and 23 s (128 k-points) on 4 vCPUs (AMD EPYC).", "r²SCAN relaxation (25 atoms, 32 k-points, 5 steps): 23 s on 4 vCPUs (AMD EPYC).", "r²SCAN single point with band energies (25 atoms, 32 k-points, bands at 40 k-points): 10 s on 16 vCPUs (AMD EPYC).", "r²SCAN single point with band energies (25 atoms, 32 k-points, bands at 6 k-points): 15 s on 4 vCPUs (AMD EPYC).", "Together these used 8.6 vCPU-minutes."]}}